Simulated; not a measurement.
{"formula": "HfNbAg2Ge4", "space_group": "P4mm", "property": "relaxed structure and formation energy", "method": {"name": "r²SCAN", "program": "dft", "known_error": "On alloys and other crystals with few anions or none in our tests, it missed measured formation enthalpies by 0.05 eV per atom and volumes by 1.5% on average. Its competing phases and elements may have used any of our builds. Put on one zero, their energies agreed within 0.13 meV per atom in nine of ten, but about one magnetic run in fifty ended in another state."}, "notes": ["A learned potential took the relaxation's first steps, and DFT finished it. No distortion of lower symmetry was looked for, except any that an order of spins or orbitals brings, so the crystal may be unstable against one.", "The values with spin–orbit coupling rest on a further run, with no atom moved. All the others leave it out.", "The hull is built from a list of measured and predicted phases of these elements, in the same method. Most of those were relaxed by a learned potential and then loosely by DFT, which in a few left the potential's cell as it was.", "In our tests the cohesive energies of 22 transition metals missed by 0.4 eV per atom on average, and a compound carries its elements' errors in proportion.", "The states at the Fermi level are averaged over about 0.1 eV.", "A label such as Ge1 counts that element's sites, in the structure's order.", "Our list of phases has no other structure of this formula, so none was compared."], "values": {"formation_energy_eV_per_atom": -0.212, "energy_above_hull_meV_per_atom": 108, "cohesive_energy_eV_per_atom": 4.47, "band_gap_eV": 0.0, "states_at_fermi_level_per_eV_per_atom": 0.24, "unenhanced_sommerfeld_coefficient_mJ_per_K2_per_mol_of_atoms": 0.56, "density_g_per_cm3": 9.35, "volume_Å3_per_atom": 17.27, "magnetic_order": "none", "formation_energy_with_spin_orbit_eV_per_atom": -0.212, "band_gap_with_spin_orbit_eV": 0.0, "states_at_fermi_level_with_spin_orbit_per_eV_per_atom": 0.24, "dimensions_of_bonding": 3, "is_polar": true, "nearest_neighbours_Å": {"Ag–Ag": 2.68, "Ge–Ge": 2.68, "Ag–Ge": 2.74, "Hf–Ge": 2.77, "Nb–Ge": 2.77}, "neighbours": {"Hf": "8 Ge (4 at 2.77 and 4 at 2.87 Å) and 4 Ag at 3.32 Å", "Nb": "8 Ge (4 at 2.77 and 4 at 2.78 Å) and 4 Ag at 3.32 Å", "Ag": "4 Ag at 2.68 Å, 4 Ge (2 at 2.74 and 2 at 2.76 Å), 2 Hf at 3.32 Å and 2 Nb at 3.32 Å", "Ge1": "4 Ag at 2.74 Å and 4 Nb at 2.78 Å", "Ge2": "4 Ag at 2.76 Å and 4 Hf at 2.77 Å", "Ge3": "4 Ge at 2.68 Å, 2 Nb at 2.77 Å and 2 Hf at 2.87 Å"}, "shortest_distances_of_other_pairs_Å": {"Hf–Hf": 3.78, "Nb–Nb": 3.78}, "lowest_mixture_of_other_formulas": [{"formula": "Hf2Nb3Ge4", "space_group": "Pnma", "share_of_atoms": 0.338, "formation_energy_eV_per_atom": -0.694, "structure_is_from": "the Materials Project"}, {"formula": "Ge", "share_of_atoms": 0.3}, {"formula": "Ag", "share_of_atoms": 0.25}, {"formula": "Hf4NbGe4", "space_group": "Pnma", "share_of_atoms": 0.113, "formation_energy_eV_per_atom": -0.766, "structure_is_from": "the Materials Project"}], "energy_above_that_mixture_meV_per_atom": 108}, "structure": {"cell": {"a": 3.784, "c": 9.652}, "sites": [["Hf", "1a", 0, 0, 0], ["Nb", "1b", 0.5, 0.5, 0.434], ["Ag", "2c", 0.5, 0, 0.7172], ["Ge", "1a", 0, 0, 0.5119], ["Ge", "1b", 0.5, 0.5, 0.9255], ["Ge", "2c", 0.5, 0, 0.2239]], "relaxed_in": "r²SCAN", "before_relaxation": {"source": "a calculated one from the Open Quantum Materials Database", "space_group": "P4mm", "cell": {"a": 3.83, "c": 9.613}, "sites": [["Hf", "1a", 0, 0, 0], ["Nb", "1b", 0.5, 0.5, 0.4368], ["Ag", "2c", 0.5, 0, 0.7187], ["Ge", "1a", 0, 0, 0.5102], ["Ge", "1b", 0.5, 0.5, 0.9301], ["Ge", "2c", 0.5, 0, 0.2246]]}}, "notes_on_the_results": {"notes": ["The formation energy is relative to hcp Hf, bcc Nb, fcc Ag and diamond Ge.", "No lower state came from starting with parallel or opposed spins."]}, "run_times": {"relaxation_and_ground_state": ["The learned potential PET-MAD, first guess at the structure, which DFT may not use (8 atoms): 18 s on 4 vCPUs (AMD EPYC).", "r²SCAN single point, 8 runs: from 14 s (8 atoms, 256 k-points, light settings) to 83 s (16 atoms, 128 k-points, spin-polarised, light settings) on 4 vCPUs (Intel Xeon), summing to 4.7 min.", "r²SCAN single point (16 atoms, 128 k-points, spin-polarised, light settings): 11 s on 16 vCPUs (AMD EPYC).", "r²SCAN relaxation (8 atoms, 294 k-points, 5 steps): 33 s on 4 vCPUs (Intel Xeon).", "r²SCAN single point with band energies (8 atoms, 324 k-points, bands at 160 k-points): 47 s on 4 vCPUs (Intel Xeon).", "r²SCAN single point with density of states (8 atoms, 128 k-points, 1,024-point k-mesh for the density of states): 39 s on 4 vCPUs (Intel Xeon).", "r²SCAN+SOC single point with density of states (8 atoms, 128 k-points, 1,024-point k-mesh for the density of states): 48 s on 16 vCPUs (Intel Xeon).", "Together these used 44 vCPU-minutes."]}}